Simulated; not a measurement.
{"subject": "Diffusion of one Ag adatom at an A step (with a square microfacet) of Ti(0001)", "series": ["Adatoms at an A step (with a square microfacet) of Ti(0001), in which the adatom changes", "Ag adatoms at an A step (with a square microfacet) of metals' close-packed faces, in which the substrate's metal changes"], "substrate": "The cell has Ti₁₀₈ and one adatom, in 8.70 × 20.62 Å at 90°, and is 25.1 Å high. It was cut from the hcp crystal (a = 2.901 Å in PBEsol, and r²SCAN+rVV10's c/a of 1.580), with close-packed rows along x, and its lowest 54 atoms are held. The slab is the vicinal (1 0 -1 8) face, whose straight steps have no kinks and lie only four or five rows apart. In PBEsol the slab's moments of over 0.3 μB are of both signs. The clean slab was relaxed in each semilocal method, also from one random shake, which found nothing lower by over 0.02 eV. No other reconstruction was tried, whatever the real face does.", "method": {"PBEsol": "Plane-wave PAW in the DFT code, with a cutoff of 420 eV (the middle of a smooth one), 4 × 2 k-points shifted off Γ, Gaussian smearing of 0.15 eV extrapolated to zero, and a dipole correction. Spin is collinear, with a free moment. Each site and saddle is converged to 0.03 eV/Å on DFT's own forces, and each saddle's DFT curvature along its path is negative or nearly zero, unless a doubt says otherwise. Forces had an SCF tolerance of 1e-6 eV an atom, which is looser than the default. Each energy had the default, and the program's search for lower electronic states. In a magnetic slab that search keeps the order of the slab's moments.", "r²SCAN+rVV10": "Converged in the same way at its own lattice constant (+0.9%), with a cutoff of 450 eV. Its points began at PBEsol's, and it had no search of its own for other sites or paths.", "RPBE": "Converged in the same way at its own lattice constant (+2.3%), with a cutoff of 420 eV. Its points began at PBEsol's, and it had no search of its own for other sites or paths.", "search": "The learned potential PET-MAD-S v1.6.0, corrected to this case's 37 PBEsol points, proposed the structures. From 20 unlike places it found 4 sites and traced 3 paths between sites, and 1 exchange with one surface atom, of which DFT followed the lowest if it came within about 0.6 eV of the hops. Every energy here is DFT's, but which sites a saddle joins, and the stability of each point in other directions, rest on that corrected potential.", "left_out": "The energies have no zero-point or thermal part, and no spin–orbit coupling. The cell is neutral, and the surface has no defects but those named."}, "known_errors": ["Against 5 measured barriers along steps, r²SCAN+rVV10's median error is 35% (0.27 eV), and against 10 measured Ehrlich–Schwoebel barriers it is 0.15 eV (120% of their mean size), with 0.68 eV the worst. PBEsol's are 39% and 136%, and RPBE's 30% and 98%. Always guessing the median measured value would err by 18% and 0.05 eV (44%), so both miss our marks. It was noticed afterwards that one measured descent probably counts from a trap at the step's brink. Counted so, r²SCAN+rVV10's median error falls to 0.10 eV (85%), which still misses. Real steps have kinks, at which descent can be easier. On flat faces, mostly of metals, r²SCAN+rVV10's barriers have a median error of 26% against 87 measurements, which misses our mark of 20%.", "Against 26 measured adsorption energies of metal atoms, nearly all on metals, r²SCAN+rVV10's median error is 26% (0.53 eV; always guessing the measured median gives 15%), and it binds too strongly in 21. That misses our mark of 10%.", "A harder search from other starts, begun on another potential, was made for 7 random cases of this sort (1 slower one had not ended, and may do worse). It changed none of 27 barriers by over 0.03 eV, and 1 more had a value in only one of the searches. Rearranged structures are only met by chance, and it met one over 0.1 eV below the usual search's lowest in none of those cases.", "In 4 random cases at steps, one more layer with a finer k-mesh and more vacuum changed barriers by a mean of 0.02 eV (4% of their mean size) and at most 0.05 eV, and adsorption energies by a mean of 0.01 eV (1% or less of their mean size) and at most 0.01 eV. It changed one case's Ehrlich–Schwoebel barriers by more, from +0.09 to -0.06 eV by a hop, and from -0.07 to -0.16 by exchange. Wider terraces weren't tried. "], "meanings": "An adsorption energy is from the clean slab and the free atom, and is negative where the atom binds. The terrace's hop runs along the step, between the first and second rows behind the edge's own. A barrier for descending counts from the lowest site at the brink, or from the terrace's if the brink has none. An Ehrlich–Schwoebel barrier is the descent's saddle less that of the terrace's hop. In an exchange the adatom takes the place of an atom of the edge, and pushes it out to the step's foot. Exchange on the terrace and along the foot isn't covered, though on some (100) faces it is the terrace's easier move.", "energies_eV": {"barrier for hopping on the terrace": {"PBEsol": 0.065, "r²SCAN+rVV10": 0.03, "RPBE": 0.047}, "barrier for hopping along the step's foot": {"PBEsol": 0.224, "r²SCAN+rVV10": 0.208, "RPBE": 0.175}, "barrier for descending by a hop": {"PBEsol": 0.641, "r²SCAN+rVV10": 0.61, "RPBE": 0.452}, "Ehrlich–Schwoebel barrier, by a hop": {"PBEsol": 0.729, "r²SCAN+rVV10": 0.613, "RPBE": 0.469}, "barrier for descending by exchange": {"PBEsol": 0.443, "r²SCAN+rVV10": 0.389, "RPBE": 0.683}, "Ehrlich–Schwoebel barrier, by exchange": {"PBEsol": 0.531, "r²SCAN+rVV10": 0.392, "RPBE": 0.699}, "energy at the step's foot, from the terrace": {"PBEsol": -0.348, "r²SCAN+rVV10": -0.553, "RPBE": -0.322}, "adsorption energy at the step's foot": {"PBEsol": -3.653, "r²SCAN+rVV10": -3.618, "RPBE": -2.77}}, "agreement_between_methods": ["The barrier for hopping along the step's foot spans 0.049 eV among these 3 methods, or 24% of their mean size.", "The adsorption energy at the step's foot spans 0.883 eV among these 3 methods, or 26% of their mean size.", "Of descent by a hop and descent by exchange, descent by a hop is lower in RPBE, while descent by exchange is lower in PBEsol and r²SCAN+rVV10.", "They agree on the sign of each energy that more than one of them gives."], "rates_per_second": {"about": "At 25, 100, 250 and 400 °C, for crossing one copy of that saddle from the site that its barrier counts from, by transition-state theory with no tunnelling or recrossing. Every method takes PBEsol's prefactors, which treat the adatom alone, on a held slab, as a quantum harmonic oscillator. The prefactors haven't been checked against measurements, and an error of 0.1 eV in a barrier changes a rate 49-fold at 25 °C and 5.6-fold at 400 °C.", "hopping on the terrace": {"prefactor": "1.5e12, 1.5e12, 1.5e12, 1.5e12 (from vibrations of 1.6, 1.7 and 3.6 THz at the site, and 1.8 and 3.6 THz across the saddle)", "note": "The barrier is under 3 kT from 25 °C in PBEsol, r²SCAN+rVV10 and RPBE. The motion is then no longer by separate hops, and the rate is only a scale.", "PBEsol": "1.2e11, 2.0e11, 3.6e11, 5.0e11", "r²SCAN+rVV10": "4.7e11, 6.0e11, 7.8e11, 9.1e11", "RPBE": "2.4e11, 3.5e11, 5.4e11, 6.8e11", "fastest_over_slowest": "3.9, 3, 2.2, 1.8"}, "hopping along the step's foot": {"prefactor": "2.0e12, 2.0e12, 2.0e12, 2.0e12 (from vibrations of 1.9, 2.3 and 3.3 THz at the site, and 2.0 and 3.6 THz across the saddle)", "PBEsol": "3.2e8, 1.9e9, 1.4e10, 4.1e10", "r²SCAN+rVV10": "6.0e8, 3.0e9, 1.9e10, 5.4e10", "RPBE": "2.2e9, 8.5e9, 4.0e10, 9.6e10", "fastest_over_slowest": "6.7, 4.6, 3, 2.3"}, "descending by a hop": {"prefactor": "1.2e12, 1.2e12, 1.2e12, 1.2e12 (from vibrations of 1.3, 1.8 and 3.7 THz at the site, and 2.1 and 3.4 THz across the saddle)", "PBEsol": "1.8e1, 2.7e3, 8.2e5, 1.9e7", "r²SCAN+rVV10": "6.0e1, 7.1e3, 1.6e6, 3.3e7", "RPBE": "2.8e4, 9.6e5, 5.4e7, 5.1e8", "fastest_over_slowest": "1.6e3, 3.6e2, 66, 26"}, "descending by exchange": {"prefactor": "1.5e12, 1.5e12, 1.5e12, 1.5e12 (assumed to be that for hopping on the terrace, so these rates may be tenfold off or more)", "PBEsol": "5.0e4, 1.6e6, 8.2e7, 7.3e8", "r²SCAN+rVV10": "4.1e5, 8.5e6, 2.7e8, 1.9e9", "RPBE": "4.4e0, 9.1e2, 4.0e5, 1.2e7", "fastest_over_slowest": "9.3e4, 9.3e3, 6.8e2, 1.6e2"}}, "sites_and_saddles_in_PBEsol": {"terrace site": {"nearest_neighbours_A": "1 Ti at 2.69, 1 Ti at 2.70, 1 Ti at 2.71", "distance_beyond_the_edge's_row_A": -4.01, "height_over_the_edge's_row_A": 2.13, "most_displaced_atom_of_the_slab": "Ti, by 0.07 Å", "adatom's_Hirshfeld_moment_muB_along_the_top_layer's": 0.0, "change_in_the_work_function_eV": -0.06, "atoms_around_the_adatom_A": "Ag 0.00 0.00 0.00; Ti -0.01 2.10 -1.68; Ti 1.47 -0.53 -2.20; Ti -1.48 -0.52 -2.20; Ti 2.87 2.03 -1.58; Ti -2.88 2.03 -1.58; Ti 0.00 -3.01 -2.61"}, "saddle on the terrace": {"energy_over_the_terrace_site_eV": 0.065, "nearest_neighbours_A": "1 Ti at 2.65, 1 Ti at 2.74, 1 Ti at 2.75", "distance_beyond_the_edge's_row_A": -3.43, "height_over_the_edge's_row_A": 2.15, "most_displaced_atom_of_the_slab": "Ti, by 0.09 Å", "adatom's_Hirshfeld_moment_muB_along_the_top_layer's": 0.0, "change_in_the_work_function_eV": -0.05, "adatom's_rough_share_of_the_motion_along_the_path": 0.76, "atoms_around_the_adatom_A": "Ag 0.00 0.00 0.00; Ti 0.02 -1.11 -2.41; Ti -1.43 1.50 -1.79; Ti 1.46 1.49 -1.78; Ti -2.87 -1.09 -2.26; Ti 2.91 -1.09 -2.27; Ti 0.02 3.77 -1.32"}, "site at the brink": {"energy_over_the_terrace_site_eV": 0.153, "nearest_neighbours_A": "1 Ti at 2.66, 1 Ti at 2.67, 1 Ti at 2.76", "distance_beyond_the_edge's_row_A": -1.79, "height_over_the_edge's_row_A": 2.12, "most_displaced_atom_of_the_slab": "Ti, by 0.10 Å", "adatom's_Hirshfeld_moment_muB_along_the_top_layer's": 0.0, "change_in_the_work_function_eV": -0.02, "atoms_around_the_adatom_A": "Ag 0.00 0.00 0.00; Ti 1.50 -0.15 -2.20; Ti -1.51 -0.15 -2.19; Ti -0.01 2.21 -1.66; Ti 0.00 -2.64 -2.58; Ti 2.89 2.17 -1.63; Ti -2.90 2.17 -1.64"}, "saddle of the descent by a hop": {"energy_over_the_terrace_site_eV": 0.793, "nearest_neighbours_A": "2 Ti at 2.65", "distance_beyond_the_edge's_row_A": 1.27, "height_over_the_edge's_row_A": 1.77, "most_displaced_atom_of_the_slab": "Ti, by 0.08 Å", "adatom's_Hirshfeld_moment_muB_along_the_top_layer's": 0.0, "change_in_the_work_function_eV": 0.04, "adatom's_rough_share_of_the_motion_along_the_path": 0.95, "atoms_around_the_adatom_A": "Ag 0.00 0.00 0.00; Ti 1.46 -0.85 -2.04; Ti -1.46 -0.85 -2.04; Ti 0.00 -3.15 -2.37; Ti 1.45 1.34 -3.72; Ti -1.45 1.34 -3.72"}, "saddle of the descent by exchange": {"energy_over_the_terrace_site_eV": 0.596, "nearest_neighbours_A": "1 Ti at 2.60, 1 Ti at 2.69, 1 Ti at 2.71, 1 Ti at 2.95, 1 Ti at 3.00, 1 Ti at 3.01, 1 Ti at 3.06", "distance_beyond_the_edge's_row_A": -0.41, "height_over_the_edge's_row_A": 0.7, "most_displaced_atom_of_the_slab": "Ti, by 2.00 Å, with its neighbours 1 Ti at 2.25 Å", "adatom's_Hirshfeld_moment_muB_along_the_top_layer's": 0.03, "change_in_the_work_function_eV": 0.04, "adatom's_rough_share_of_the_motion_along_the_path": 0.47, "atoms_around_the_adatom_A": "Ag 0.00 0.00 0.00; Ti -0.57 2.48 -0.52; Ti -1.50 -1.95 -1.10; Ti 1.51 -1.95 -1.11; Ti 2.88 0.48 -0.46; Ti 1.38 0.32 -2.65; Ti -1.44 0.34 -2.62; Ti -2.97 0.54 -0.47; Ti -0.02 2.96 -2.65; Ti -0.02 -2.19 -3.35"}, "site at the step's foot": {"energy_over_the_terrace_site_eV": -0.348, "nearest_neighbours_A": "2 Ti at 2.74, 1 Ti at 2.84, 2 Ti at 2.91", "distance_beyond_the_edge's_row_A": 2.55, "height_over_the_edge's_row_A": 0.02, "most_displaced_atom_of_the_slab": "Ti, by 0.07 Å", "adatom's_Hirshfeld_moment_muB_along_the_top_layer's": 0.02, "change_in_the_work_function_eV": 0.03, "atoms_around_the_adatom_A": "Ag 0.00 0.00 0.00; Ti 1.46 -0.32 -2.30; Ti -1.47 -0.32 -2.30; Ti 0.00 2.23 -1.76; Ti 1.43 -2.47 -0.58; Ti -1.43 -2.47 -0.58; Ti 0.00 -2.74 -2.86; Ti 2.88 2.17 -1.68; Ti -2.89 2.17 -1.68"}, "saddle along the step's foot": {"energy_over_the_terrace_site_eV": -0.123, "nearest_neighbours_A": "1 Ti at 2.59, 2 Ti at 2.83, 1 Ti at 3.00", "distance_beyond_the_edge's_row_A": 3.06, "height_over_the_edge's_row_A": -0.07, "most_displaced_atom_of_the_slab": "Ti, by 0.12 Å", "adatom's_Hirshfeld_moment_muB_along_the_top_layer's": 0.0, "change_in_the_work_function_eV": 0.02, "adatom's_rough_share_of_the_motion_along_the_path": 0.79, "atoms_around_the_adatom_A": "Ag 0.00 0.00 0.00; Ti 0.00 -0.86 -2.44; Ti 1.45 1.69 -1.74; Ti -1.45 1.69 -1.74; Ti 0.00 -2.93 -0.64; Ti 2.87 -0.84 -2.27; Ti -2.87 -0.84 -2.27"}}, "clean_surface": {"work_function_eV": {"PBEsol": 4.03, "r²SCAN+rVV10": 3.87, "RPBE": 3.72}, "largest_Hirshfeld_moment_of_an_atom_muB": {"PBEsol": 0.54, "r²SCAN+rVV10": 1.8, "RPBE": 1.23}}, "free_atom": {"moment_muB": {"PBEsol": 1.0, "r²SCAN+rVV10": 1.0, "RPBE": 1.0}}, "run_times": ["r²SCAN+rVV10 relaxation of a bulk metal in the DFT code (2 atoms): 12 s on 8 vCPUs (AMD EPYC).", "r²SCAN+rVV10 relaxation of a clean slab (108 atoms): 258 s on one H100.", "PBEsol relaxation of a bulk metal in the DFT code (2 atoms): 9 s on 8 vCPUs (AMD EPYC).", "PBEsol relaxation of a clean slab (108 atoms): 36 s on one H100.", "PBEsol relaxation of a clean slab (108 atoms): 3,318 s on 16 vCPUs (Intel Xeon 6975P-C).", "search for sites and paths on the learned potential PET-MAD-S v1.6.0 (109 atoms): 630 s on 8 vCPUs (AMD EPYC).", "PBEsol single points that steer the search in the DFT code, 9 runs (109 atoms): 36 to 69 s each on one H100.", "search for sites and paths on the learned potential PET-MAD-S v1.6.0, corrected to the DFT points so far, 7 runs (109 atoms): 221 to 1,244 s each on 8 vCPUs (AMD EPYC, Intel Xeon).", "PBEsol points that settle a minimum, and its search for lower states, in the DFT code, 4 runs (109 atoms): 76 to 92 s each on one H100.", "PBEsol points that settle a saddle, and its search for lower states, in the DFT code, 4 runs (109 atoms): 90 to 136 s each on one H100.", "PBEsol single point of a clean slab, with the search for lower states, in the DFT code (108 atoms): 70 s on one H100.", "PBEsol states of a free atom in the DFT code (1 atoms): 9 s on 8 vCPUs (AMD EPYC).", "PBEsol single points for the adatom's vibrations in the DFT code, 6 runs (109 atoms): 63 to 111 s each on one H100.", "r²SCAN+rVV10 single point of a clean slab, with the search for lower states, in the DFT code (108 atoms): 91 s on one H100.", "r²SCAN+rVV10 states of a free atom in the DFT code (1 atoms): 28 s on 8 vCPUs (AMD EPYC).", "r²SCAN+rVV10 points that settle a minimum, and its search for lower states, in the DFT code, 3 runs (109 atoms): 83 to 93 s each on one H100.", "r²SCAN+rVV10 points that settle a saddle, and its search for lower states, in the DFT code, 4 runs (109 atoms): 99 to 160 s each on one H100.", "RPBE relaxation of a bulk metal in the DFT code (2 atoms): 9 s on 8 vCPUs (AMD EPYC).", "RPBE relaxation of a clean slab, 2 runs (108 atoms): 24 to 63 s each on one H100.", "RPBE single point of a clean slab, with the search for lower states, in the DFT code (108 atoms): 40 s on one H100.", "RPBE states of a free atom in the DFT code (1 atoms): 10 s on 8 vCPUs (AMD EPYC).", "RPBE points that settle a minimum, and its search for lower states, in the DFT code, 3 runs (109 atoms): 60 to 61 s each on one H100.", "RPBE points that settle a saddle, and its search for lower states, in the DFT code, 4 runs (109 atoms): 67 to 98 s each on one H100."]}